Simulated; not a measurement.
{"formula": "V2CrNi", "space_group": "P4/mmm", "property": "optical response and colour of a metal", "method": {"name": "r²SCAN", "program": "dft", "known_error": "In our tests on 21 metals, its reflectance near 633 nm missed the measured one by 4 percentage points in the median, but by 19 to 28 in copper, TiN and AuAl₂, and in an earlier test by 38 in VN."}, "notes": ["The spectrum is that of independent particles, without local fields or spin–orbit coupling. The free electrons' damping isn't calculated, but taken as 0.1 eV. The transitions between bands are smeared by 0.1 eV, and their lifetimes, which would smooth peaks and dips, are left out.", "A reflectance is a flat surface's at normal incidence, and the colour is that of its mirror reflection in daylight. They and ε are means over polarisations. The film is free-standing and has that mean ε, and the sunlight is AM1.5G. The sphere is far smaller than the wavelength, and a value for a range is a mean over photon energy. The dip is the lowest clear local minimum from 390 to 750 nm, and its place is only rough.", "These are the figures of the magnetic order that is given, and can change much with that order. The plasma energy and colour can be far off if the moments are false.", "The lowest plasmon is taken as the first energy at which ε₁ rises through zero with an ε₂ under 2, or under 5 if that zero is sharp. The strongest peak of energy loss can lie far higher. Over 8 eV ε₁ often grazes zero, so the plasmon can be many eV wide, and another zero could have counted. Its energy hasn't been tested against measurement.", "The remaining notes are on the crystal's structure and ground state.", "r²SCAN puts the magnetic metals Cr, Fe and Co too low in energy beside many of their compounds, so one that has been made can seem unstable, most of all where that element is among its competing phases.", "r²SCAN can give a metal moments that are too large, or that the real one lacks, and can choose the wrong order."], "structure": {"cell": {"a": 4.093, "c": 2.977}, "sites": [["V", "2e", 0, 0.5, 0.5], ["Cr", "1a", 0, 0, 0], ["Ni", "1c", 0.5, 0.5, 0]], "relaxed_in": "r²SCAN", "starting_structure": "a calculated one from the Alexandria database"}, "values": {"unscreened_plasma_energy_of_free_electrons_eV": 3.89, "least_unscreened_plasma_energy_over_polarisations_eV": 3.42, "polarisation_of_plasmon_and_onset": "along c", "lowest_plasmon_eV": 15.93, "interband_onset_eV": null, "reflectance_percent": {"450 nm": 58, "550 nm": 53, "633 nm": 52, "650 nm": 52}, "permittivity_at_633_nm": {"ε1": 8.1, "ε2": 23}, "dip_in_reflectance": {"wavelength_nm": 600, "reflectance_percent": 51}, "interband_ε2": {"0.5 eV": 79, "0.75 eV": 47, "1 eV": 38, "1.25 eV": 33, "1.5 eV": 26, "2 eV": 23, "3 eV": 28, "5 eV": 9.5}, "colour_CIELAB": {"L*": 78, "a*": 0, "b*": -5, "C*": 5}, "sunlight_absorbed_by_an_opaque_piece_percent": 41, "daylight_through_a_10_nm_film_percent": 17, "width_of_hyperbolic_range_eV": 0.0, "absorption_of_a_small_sphere_in_water_um2_per_um3": {"400 to 700 nm": 8.4, "700 to 1350 nm": 4.6}, "mean_interband_ε2_from_800_to_2500_nm": 41}, "ground_state": {"method": "r²SCAN", "program": "dft", "energy_above_hull_meV_per_atom": 63, "magnetic_order": "ferrimagnetic"}, "notes_on_the_results": {"notes": ["The free electrons' plasma energy is 3.89 eV (3.4 across c and 4.7 along c). The plasmon is given for light polarised along c, where the crystal conducts best. That polarisation's ε₁ first rises through zero at 1.50 eV, but with an ε₂ of 22 that is too damped to count as a plasmon. The lowest zero that is sharp, or has little loss, is the plasmon at 15.93 eV.", "Up to 8 eV, the mean ε₂ of the transitions between bands has a local peak of 30 at 2.6 eV. For light polarised along c, the ε₂ of the transitions between bands is already over 1 at 0.3 eV, the lowest energy that is looked at, so no onset is given. A clear window, in which it stays under 1 just above the plasmon, is looked for only where the plasmon lies under 5 eV.", "The absorption of a small sphere of it in water has no strong, clear peak between 0.5 and 5 eV, but rises to 40 μm² per μm³ by 5 eV. The sphere's plasmon needs ε₁ near −3.5 and a small ε₂.", "From 0.77 eV to 1.49 eV, ε₁ is negative for one polarisation and positive for another, and that is the widest of several such stretches. But to count as hyperbolic it has to be larger in size than ε₂ in both, and no such range is 0.05 eV wide. Within that stretch it comes nearest at 1.32 eV, where ε is 3.7 + 32i across c and −3.2 + 29i along c."]}, "run_times": {"this_property": ["r²SCAN single point with independent-particle optics (4 atoms, 4,312 k-points, 2,156-point k-mesh for the optics, 69 bands, k·p interpolation between the k-points, spin-polarised): 3.0 min on 4 vCPUs (Intel Xeon)."]}}